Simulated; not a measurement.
{"formula": "NH4BC4N4", "space_group": "I4_1/a", "property": "effective masses", "method": {"name": "r²SCAN+rVV10 without spin–orbit coupling or phonons, as the bare bands' conductivity masses, averaged over each edge's carriers at 300 K", "program": "The DFT code and BoltzTraP2 26.3.1"}, "notes": ["A carrier's mass is the harmonic mean over directions.", "The distance to the next band is the least at one k-point, among the states within 0.1 eV of the edge.", "Coordinates of k are in the reciprocal axes of the conventional cell.", "The remaining notes are on the crystal's structure and ground state.", "In a crystal of molecules, the gap in r²SCAN+rVV10 was typically 35 to 45% narrower than by G₀W₀ in our tests."], "structure": {"origin_choice": 2, "cell": {"a": 6.969, "c": 14.326}, "sites": [["C", "16f", 0.1113, 0.1006, 0.1884], ["H", "16f", 0.0776, 0.1592, 0.5829], ["B", "4a", 0, 0.25, 0.125], ["N", "4b", 0, 0.25, 0.625], ["N", "16f", 0.1923, 0.4917, 0.7655]], "relaxed_in": "r²SCAN+rVV10", "starting_structure": "a measured one from the Crystallography Open Database"}, "values": {"electron_mass_mₑ": 16, "electron_masses_by_direction_mₑ": {"in the ab plane": 13, "along c": 27}, "electron_density_of_states_mass_mₑ": 20, "effective_density_of_conduction_states_at_300_K_per_cm3": 2.3e+21, "conduction_bottom_at": "near k = (0.12, 0.51, 0)", "distance_to_the_next_conduction_band_eV": 0.0, "hole_mass_mₑ": 9.8, "hole_masses_by_direction_mₑ": {"in the ab plane": 7.4, "along c": 28}, "hole_density_of_states_mass_mₑ": 15, "effective_density_of_valence_states_at_300_K_per_cm3": 1.5e+21, "valence_top_at": "zone-boundary point k = (0, 0, 1)", "distance_to_the_next_valence_band_eV": 0.0}, "ground_state": {"method": "r²SCAN+rVV10", "program": "dft", "energy_above_hull_meV_per_atom": 377, "magnetic_order": "none"}, "notes_on_the_results": {"notes": ["Two bands meet at the valence top, to within 5 meV.", "The remaining notes are on the crystal's structure and ground state.", "Its volume ends 7% smaller than in the measured structure from which it began. The calculation leaves out thermal and zero-point expansion."], "on_the_method": {"known_error": "We have no test on crystals of molecules or on bands as narrow as its electrons' and holes', whose masses depend strongly on the functional, and whose real carriers often hop as small polarons."}}, "run_times": {"this_property": ["r²SCAN+rVV10 single point with band energies, 5 runs (28 atoms, 32 k-points): from 6 s (bands at 26 k-points) to 27 s (bands at 320 k-points) on 16 vCPUs, summing to 83 s.", "r²SCAN+rVV10 single point with band energies (28 atoms, 32 k-points, bands at 1 k-point): 7 s on 4 vCPUs (Intel Xeon).", "BoltzTraP2, band interpolation and Boltzmann transport (28 atoms, 14 bands, 374 irreducible k-points): 6 s on 4 vCPUs (Intel Xeon).", "Together these used 23 vCPU-minutes."]}}